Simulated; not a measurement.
{"formula": "Mg2CrV3S8", "space_group": "R-3m", "property": "Bader charges", "method": {"name": "r²SCAN, with Bader's analysis of the density", "program": "our DFT code", "known_error": "In our tests on over 100 crystals, our DFT code's and VASP's mean charges of an element differed by 0.01 e in the median, and by about 0.3 e at most, in perchlorates, where our DFT code's match a calculation with all the electrons."}, "notes": ["A Bader charge is not an oxidation state: in a salt it's usually smaller, and in an alloy it also counts how the atoms share the space.", "Our own script averages the atoms' charges, and gives any maximum of the density on a bond between two like atoms of a non-metal or metalloid to those atoms.", "The remaining notes are on the crystal's structure and ground state.", "r²SCAN can choose the wrong magnetic order, or give one to a crystal that really has none."], "caution": "The crystal's structure or ground state is in some doubt; see the notes after the results.", "values": {"mean_charges_e": {"Mg": 1.67, "Cr": 1.44, "V": 1.58, "S": -1.19}, "mean_basin_volumes_Å3": {"Mg": 6.3, "Cr": 9.8, "V": 9.9, "S": 27.0}}, "structure": {"cell": {"a": 7.176, "c": 18.021}, "sites": [["Mg", "6c", 0, 0, 0.3744], ["Cr", "3a", 0, 0, 0], ["V", "9d", 0.5, 0, 0.5], ["S", "6c", 0, 0, 0.2389], ["S", "18h", 0.1503, 0.8497, 0.0855]], "relaxed_in": "r²SCAN", "starting_structure": "a calculated one from the Alexandria database"}, "ground_state": {"method": "r²SCAN", "program": "our DFT code", "energy_above_hull_meV_per_atom": 42, "magnetic_order": "ferromagnetic"}, "notes_on_the_results": {"notes": ["The remaining notes are on the crystal's structure and ground state.", "The crystal's relaxation began in space group R3m with 14 atoms in the primitive cell, and ended within 0.03 Å of the higher symmetry of space group R-3m.", "Calculated moments can open a gap as narrow as this crystal's in one that is really a metal, as r²SCAN's do in TaSe₂, though a real gap may also be wider."]}, "run_times": {"this_property": ["Our DFT code, r²SCAN single point with Bader charges (14 atoms, 162 k-points, spin-polarised): 85 s on 4 vCPUs (AMD EPYC)."]}}